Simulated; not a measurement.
{"title": "Diffusion of Si through WC, by C vacancies", "series": ["Guests in WC, on the C site", "Si in conducting carbides, on a non-metal's site"], "method": "Plane-wave PAW DFT in our DFT code, in a neutral periodic cell of the ideal crystal, of fixed size, at 0 K, with no zero-point energy or spin–orbit coupling. The learned potentials PET-MAD-S 1.6 and PET-OMat-S 1.0 proposed starting structures, and give none of the values. r²SCAN relaxed them with quicker settings: a 2×2×2 k-mesh, a smearing of 0.2 eV, coarser grids, larger cores for a host's late metals, and plane waves that fade out around 390 eV. r²SCAN's energies are single points at those structures, on a 6×6×6 mesh (interpolated from a coarser one) with that cutoff at 390 eV and a search for lower electronic and magnetic states, and are extrapolated from a smearing of 0.1 eV to none. PBEsol, RPBE and optB86b-vdW gave single points on the coarse mesh, with spin only where r²SCAN has moments and with those structures stretched to each one's own lattice, and take r²SCAN's correction for the mesh. HSE06 did likewise at r²SCAN's lattice, for r²SCAN's lowest form and highest saddle alone, though a hybrid on so coarse a mesh is unreliable in a conductor.", "search": "As the barrier was high, each potential led a search of its own. In the one that is kept, the potential found 11 forms and tried 77 paths between them. Over both, r²SCAN made 22 relaxations, screened the saddles that could matter by single points, and made 14 climbing-image elastic bands, from bent starts. No saddle's vibrations were calculated. The search allows one vacancy, within 5.2 Å of the guest, and at most one host atom on a wrong site, so it leaves out clusters of vacancies. This is diffusion through the perfect lattice, while in a real film grain boundaries are often much faster.", "definitions": "The migration barrier is the highest saddle of the lowest path found on which the guest can travel without end, over the defect's lowest form. The pair has to travel as a whole, so the vacancy must also get round the guest, or leave it and come back. A binding energy is positive where the two attract. The activation energies are the highest saddle over the lone guest on its site, with and without the cost of making the vacancy, and hold at low temperature while few guests are paired. But where a vacancy costs less than the binding energy, most guests on these sites are paired in equilibrium, so the one with equilibrium vacancies counts from the pair, and equals the migration barrier. Clusters aren't allowed for. A guest that prefers another sort of site has to pay that difference too. A removed host atom goes to a reservoir at either of two limits. Each is where the host meets that pure element (body-centred cubic W; diamond) or, if that comes first, where the other element's vacancies cost nothing. Each method has its own limits, which are named as in r²SCAN. These are outer bounds, which ignore antisites, the host's other compounds and any that the guest would form. A relaxation volume is by how much the defect would swell the crystal at a fixed shape (which the bulk modulus also assumes), and directions are on the conventional cell's three axes.", "known_errors": "Against measurements, the main method's activation energies with equilibrium vacancies, taken at a pure element's chemical potential or midway between the two and not at these records' narrower limits, were 51% off on average (2.25 eV, and at worst 101% too high, for Mo in MoSi₂) for 10 cases in TiC, ZrC, NbC, NiAl, MoSi₂, TiSi₂, CoSi₂ and TiN, and 9 were too high. That misses our mark for the values. The other functionals erred alike. The cell's size and the search's limits explain a part. The rest, which wasn't tested, is probably that real samples are off stoichiometry, and diffuse by clusters of defects or along boundaries. So diffusion in a real film may be many decades faster. The barrier wasn't checked apart from the other terms. In tests, a final mesh 1.6 times as dense moved 9 barriers by 0.01 eV on average (0.4% of their size, and 0.03 eV at most), and 21 vacancies' formation energies by 0.03 eV on average (1.4% of their size, and 0.13 eV at most). Cells of twice the size moved 14 barriers by 0.09 eV on average (3.0% of their size, and 0.39 eV at most), and 12 vacancies' formation energies by 0.07 eV on average (2.3% of their size, and 0.29 eV at most). VASP in our DFT code's place moved 7 barriers by 0.01 eV on average (0.3% of their size, and 0.02 eV at most), and 4 vacancies' formation energies by 0.01 eV on average (0.3% of their size, and 0.02 eV at most). The search can miss a lower path or form. Of 53 routes that a test searched again, twice as hard and with other potentials, 4 ended with a saddle or a resting form over 0.1 eV lower, and 2 with one that much higher, by up to 23% of the barrier. Binding energies are less sure in proportion. The denser mesh moved 7 of them by 0.03 eV on average (9% of their size, and 0.06 eV at most), and the larger cells moved 10 by 0.04 eV (10%, and 0.14 eV at most).", "host": {"name": "WC", "structure": "WC type", "space_group": "P-6m2 (187)", "r²SCAN lattice constants, Å": [2.913, 2.913, 2.836], "r²SCAN bulk modulus, GPa": 404, "supercell": "128 sites, at least 11.34 Å from their images", "formation energy, eV per atom": {"r²SCAN": -0.23, "PBEsol": -0.25, "RPBE": -0.2, "optB86b-vdW": -0.25}, "r²SCAN mean Bader charges, e": {"W": 1.49, "C": -1.49}, "r²SCAN chemical potentials, in eV from the pure elements'": {"W-rich": {"W": 0.0, "C": -0.46}, "C-rich": {"W": -0.46, "C": 0.0}}}, "values": {"migration barrier, eV": {"r²SCAN": 3.69, "PBEsol": 3.31, "RPBE": 3.29, "optB86b-vdW": 3.36, "HSE06": 4.07}, "vacancy's formation energy, eV": {"against pure C": {"r²SCAN": 2.64, "PBEsol": 2.65, "RPBE": 2.4, "optB86b-vdW": 2.65}, "W-rich": {"r²SCAN": 2.17, "PBEsol": 2.16, "RPBE": 2.0, "optB86b-vdW": 2.16}, "C-rich": {"r²SCAN": 2.64, "PBEsol": 2.65, "RPBE": 2.4, "optB86b-vdW": 2.65}}, "activation energy with equilibrium vacancies, eV": {"W-rich": {"r²SCAN": 5.65, "PBEsol": 5.27, "RPBE": 5.09, "optB86b-vdW": 5.31}, "C-rich": {"r²SCAN": 6.11, "PBEsol": 5.76, "RPBE": 5.5, "optB86b-vdW": 5.8}}, "binding energy of the lowest pair, eV": {"r²SCAN": 0.21, "PBEsol": 0.21, "RPBE": 0.2, "optB86b-vdW": 0.2}, "activation energy at a fixed concentration of vacancies, eV": {"r²SCAN": 3.47, "PBEsol": 3.1, "RPBE": 3.1, "optB86b-vdW": 3.15}, "r²SCAN binding energy of a pair 5.05 Å apart, partly with the quicker settings, eV": 0.07, "the path's highest hop that moves the guest": {"in which": "the guest moves 2.8 Å", "its top over the lowest pair, eV": {"r²SCAN": 2.36, "PBEsol": 2.26, "RPBE": 2.23, "optB86b-vdW": 2.27}}, "directions": "That barrier is for travel within the (0 0 1) plane or any equivalent. A vacancy that goes further than 5.2 Å from the guest wasn't tried, and might open more directions at that barrier.", "migration barrier in all three dimensions (an upper bound), eV": {"r²SCAN": 6.8, "PBEsol": 6.61, "RPBE": 6.4, "optB86b-vdW": 6.44}, "agreement": "r²SCAN, PBEsol, RPBE and optB86b-vdW put the migration barrier from 3.29 to 3.69 eV, a spread of 11% of r²SCAN's value."}, "rates": {"about": "Each is log₁₀ of a rate in s⁻¹, as ν exp(−E/kT) with that functional's energy. ν is 23 THz, the frequency in a sine-shaped well of the limiting hop's r²SCAN height, length and mass. That leaves out the entropy and the number of equivalent hops, which can add two or more decades, and an error of 0.1 eV is 0.75 decades at 400 °C.", "one pair's passages over the highest saddle": {"100 °C": {"r²SCAN": -36.4, "PBEsol": -31.4, "RPBE": -31.1, "optB86b-vdW": -32.0}, "400 °C": {"r²SCAN": -14.2, "PBEsol": -11.4, "RPBE": -11.3, "optB86b-vdW": -11.8}, "800 °C": {"r²SCAN": -4.0, "PBEsol": -2.2, "RPBE": -2.1, "optB86b-vdW": -2.4}}}, "the lowest form, in r²SCAN": {"form": "The guest is on a site of C, 0.06 Å from its centre. Empty site: C (2.9 Å from the guest).", "guest's nearest atoms' distances, Å": {"W": [2.31, 2.31, 2.33, 2.33, 2.33, 2.33], "C": [2.85, 2.85, 2.86, 2.92, 2.93, 2.97, 2.98]}, "guest's Bader charge, e": 0.2, "guest's Bader volume, Å³": 10.1, "guest's moment, μB": 0.0, "relaxation volume, Å³": 9.0, "atoms around the guest (x y z from it, Å)": "W 1.49 0.87 1.53; W 1.49 0.87 -1.53; W -0.05 -1.80 -1.48; W -0.05 -1.80 1.48; W -1.59 0.86 -1.47; W -1.59 0.86 1.47; C -0.05 -0.02 -2.85; C -0.05 -0.02 2.85; C 1.43 2.47 0.00; C 1.42 -2.55 0.00; C -1.53 2.50 0.00; C -1.50 -2.57 0.00; C -2.98 -0.01 0.00"}, "the highest saddle, in r²SCAN": {"on a hop in which": "an atom of C moves 1.66 Å", "that atom's nearest atoms' distances, Å": {"C": [1.84], "W": [2.09, 2.09, 2.17, 2.17, 2.39, 2.39]}, "guest's nearest atoms' distances, Å": {"W": [2.31, 2.31, 2.33, 2.33, 2.34, 2.34], "C": [2.87, 2.87, 2.92, 2.93, 2.99, 2.99]}, "guest's Bader charge, e": 0.27, "guest's Bader volume, Å³": 10.1, "guest's moment, μB": 0.0, "relaxation volume, Å³": 10.5, "atoms around the guest (x y z from it, Å)": "W -0.01 -1.75 1.51; W -0.01 -1.75 -1.51; W 1.53 0.95 1.48; W 1.53 0.95 -1.48; W -1.54 0.95 1.47; W -1.54 0.95 -1.47; C -0.01 0.08 2.87; C -0.01 0.08 -2.87; C 2.92 0.07 0.00; C -2.93 0.08 0.00; C 1.47 2.60 0.00; C -1.49 2.60 0.00; C -0.18 -3.18 0.00"}, "path": {"about": "Energies here are r²SCAN's with the quicker settings, over form A, which is the lowest with the final ones. These hops can be repeated without end, and each round advances the guest by 2.52 Å along [1 -1 0] on average.", "forms": {"A": {"energy, eV": 0.0, "form": "The guest is on a site of C, 0.06 Å from its centre. Empty site: C (2.9 Å from the guest)."}, "B": {"energy, eV": 3.49, "form": "The guest is on a site of C, 0.13 Å from its centre. Empty or shared sites: C (2.8 Å from the guest), C (2.8 Å from the guest). An atom of C (3.3 Å from the guest) lies off the sites, 1.58 Å from an atom of C."}}, "hops": [{"from": "A", "to": "B", "in which": "an atom of C moves 1.66 Å", "top, eV": 3.57}, {"from": "B", "to": "A", "in which": "an atom of C moves 1.66 Å", "top, eV": 3.57}, {"from": "A", "to": "A", "in which": "an atom of C moves 2.91 Å", "top, eV": 3.31}, {"from": "A", "to": "A", "in which": "the guest moves 2.8 Å", "top, eV": 2.26}]}, "run_times": ["r²SCAN relaxation of the perfect supercell, in our DFT code (128 atoms): 47 s on 16 vCPUs (AMD EPYC).", "r²SCAN single points at the full cutoff, on the fine mesh with a search for lower electronic states, and on the coarse mesh, in our DFT code, 10 runs (127 to 128 atoms): 577 to 1,315 s each on 16 vCPUs (AMD EPYC, Intel Xeon).", "single points in PBEsol, RPBE, optB86b-vdW, in our DFT code, 4 runs (127 to 128 atoms): 85 to 2,562 s each on 8 vCPUs (AMD EPYC, Intel Xeon).", "relaxations of a reference crystal or molecule in each functional, in our DFT code, 8 runs (1 to 8 atoms): 4 to 17 s each on 8 vCPUs (AMD EPYC).", "a search for forms and paths with the learned potential PET-OMat-S 1.0, which only proposes structures (127 atoms): 918 s on 8 vCPUs (AMD EPYC).", "a stretch of the search for the lowest path, which is many r²SCAN relaxations and elastic bands, in our DFT code, 2 runs (127 atoms): 3 to 2,859 s each on 16 vCPUs (AMD EPYC, Intel Xeon).", "a search for forms and paths with the learned potential PET-MAD-S 1.6, which only proposes structures (127 atoms): 1,531 s on 8 vCPUs (Intel Xeon).", "a stretch of the search for the lowest path, which is many r²SCAN relaxations and elastic bands, in our DFT code (127 atoms): 138 s on one H100.", "single points in HSE06, in our DFT code (127 atoms): 42 s on one H200.", "a search for single sites' forms with the learned potential PET-OMat-S 1.0, which only proposes structures, 2 runs (127 to 128 atoms): 60 to 397 s each on 4 vCPUs (AMD EPYC).", "r²SCAN relaxations of one site, in our DFT code, 2 runs (127 to 128 atoms): 54 to 99 s each on 8 vCPUs (AMD EPYC)."]}